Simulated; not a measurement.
{"formula": "ZnAl4O7", "space_group": "C2/c", "property": "lattice thermal conductivity", "of": {"temperature_K": 600}, "method": {"name": "the phonons' Boltzmann equation with three-phonon, four-phonon and isotope scattering, and wave-like tunnelling between branches, on forces from r²SCAN", "program": "The DFT code, phono3py 4.13 and FourPhonon 1.3, with our own scripts for the force constants", "known_error": "In our tests near 300 K, some in PBEsol, crystals that were too anharmonic for this method or had imaginary modes came out at 0.3 to 4 times the measured value."}, "notes": ["The crystal is taken as perfectly ordered, and any mixing of its elements on one kind of site, as in a solid solution, would usually lower the conductivity, and greatly if their masses differ widely.", "An element's sites are numbered in the order in which the structure lists them.", "Wavevectors q are in the reciprocal axes of the conventional cell.", "The remaining notes are on the crystal's structure and ground state.", "The gap in r²SCAN is typically 20 to 30% too narrow, by our tests."], "caution": "Some of these results are doubtful; see the notes after them.", "structure": {"cell": {"a": 12.597, "b": 8.923, "c": 5.134, "beta": 109.3}, "sites": [["Zn", "4e", 0, 0.18, 0.25], ["Al", "8f", 0.1127, 0.4368, 0.6646], ["Al", "8f", 0.1564, 0.087, 0.8236], ["O", "4e", 0, 0.4706, 0.25], ["O", "8f", 0.108, 0.2434, 0.61], ["O", "8f", 0.1091, 0.0705, 0.1068], ["O", "8f", 0.1957, 0.4419, 0.0324]], "relaxed_in": "r²SCAN", "starting_structure": "a guess, made by putting other elements into another crystal's structure, and relaxing or resizing it with learned potentials"}, "values": {"conductivity_W_per_m_K": null}, "ground_state": {"method": "r²SCAN", "program": "dft", "energy_above_hull_meV_per_atom": 88, "magnetic_order": "none"}, "notes_on_the_results": {"notes": ["The conductivity isn't settled, since at 600 K the calculated widths of its phonons are on average 8.7% of their frequencies, and we trust this perturbation theory only up to 8%. Without four-phonon scattering, whose calculated rates are unsure once they are so high, the mean width would be 4.4%. The fitted force constants give no imaginary phonon.", "The solution itself came to 2.56 W/(m K), as a mean over directions. That and the figures below may be far off, and count as no values. In our tests, crystals that were too anharmonic mostly came out at 0.4 to 0.9 times their measured conductivities, but CuI at 4 times. The force constants were fitted to the forces in 70 randomly displaced supercells, with Born charges found by perturbation theory with r²SCAN.", "By direction, the solution came to 2.23 W/(m K) along a, 1.98 along b and 3.22 along c, and its principal values are 1.98, 2.20 and 3.50. The lowest lies along b.", "The heat capacity is 3.23 MJ/(m³ K). In displacements as large as classical thermal motion's, the cubic forces are 19% of the harmonic ones. The strongest bonds set that figure, which says little of a loosely held atom. Over all the modes, most of which carry little heat, the phonons' widths are on average 8.7% of their frequencies, and would be 4.4% without four-phonon scattering. Four-phonon collisions make 37% of the scattering of those that carry the heat.", "Half of the heat is carried by phonons below 90 cm⁻¹, and nine tenths below 577, in a spectrum that reaches 971. Half is carried by free paths of over 2.6 nm, in modes that hold 0.73% of the heat capacity. Half is carried by phonons that are faster than 3.3 km/s, and half by those that live longer than 0.75 ps. These medians follow whichever modes still carry the heat, so more scattering can raise them.", "By frequency, in steps of 100 cm⁻¹ from zero, the shares of the heat are 54, 9, 12, 8, 5, 3, 3 and 2%, with 4% above 800. By branch, counted from the lowest at each wavevector, the first 6 carry 18, 30, 7, 1, 1 and 1%, and the other 66 together 42%.", "These are the 8 modes with the largest shares of the heat on this mesh of 270 wavevectors, each with its number of equivalent wavevectors, its frequency, speed and lifetime, and their joint share: branch 2 at q = (1/3, 0, 0), ×2, 35 cm⁻¹, 4.4 km/s, 24 ps, 7.8%; branch 2 at q = (0, 0, 1/9), ×2, 38 cm⁻¹, 5.0 km/s, 15 ps, 5.0%; branch 1 at q = (1/3, 0, −1/9), ×2, 28 cm⁻¹, 3.3 km/s, 25 ps, 4.3%; branch 2 at q = (0, 1/5, 0), ×2, 39 cm⁻¹, 5.2 km/s, 7.6 ps, 2.8%; branch 2 at q = (1/3, 0, −2/9), ×2, 57 cm⁻¹, 4.4 km/s, 12 ps, 2.5%; branch 1 at q = (0, 1/5, 0), ×2, 19 cm⁻¹, 2.5 km/s, 29 ps, 2.5%; branch 2 at q = (1/3, 1/5, 0), ×4, 52 cm⁻¹, 4.2 km/s, 5.1 ps, 2.4%; branch 3 at q = (0, 1/5, 0), ×2, 57 cm⁻¹, 7.2 km/s, 3.2 ps, 2.3%. The modes nearest Γ also stand for the longer waves that the mesh misses, so their shares, and those of the lowest frequencies, depend on the mesh. The four-phonon rates are sampled at random, so the lifetime and share of a mode that is scattered mostly that way can be far off.", "It would be 51% higher without four-phonon scattering, the same with one isotope of each element, and the same by relaxation times, which treat every collision as resisting the flow. Tunnelling between modes gives 46% of it, or 1.2 W/(m K), which is left out of the shares of the heat above. Our own correction for the longest sound waves, which phono3py's mesh samples poorly, gives 8% of the conductivity. In grains of 100 nm, whose walls scatter every phonon, it is 2.32 W/(m K), or 91% as much. Of the heat in those grains, tunnelling aside, half is carried below 144 cm⁻¹ and nine tenths below 637, and the lowest three branches carry 46%. With the bulk crystal's tunnelling, the conductivity within such a grain is 2.03 W/(m K) along a, 1.85 along b and 2.90 along c. Tunnelling isn't calculated again for the mean values without four-phonon scattering, with one isotope of each element and in grains, but is held at 1.2 W/(m K).", "By the fitted force constants, the lowest optical mode at Γ is 97 cm⁻¹, with 70% of its kinetic energy on O (61% on O1) and 29% on Al (28% on Al1); and the lowest mode of the waves that double the cell, at the zone-boundary point q = (1, 0, 0), is 58 cm⁻¹, with 39% of its kinetic energy on O (15% on O3 and 15% on O4), 32% on Zn and 30% on Al (20% on Al2).", "At 600 K its phonons are strongly damped. Heat then also shifts their frequencies, which is left out, and can change the value by a third or more.", "A separate calculation of its harmonic spectrum, by frozen waves, found no imaginary mode at its own wavevectors."]}, "run_times": {"this_property": ["Drawing of randomly displaced supercells: 4 s on 4 vCPUs (AMD EPYC).", "r²SCAN single point, 72 runs: from 6 s (120 atoms, 2 k-points) to 32 s (120 atoms, 2×2×2 k-mesh) on 16 vCPUs (AMD EPYC), summing to 18 min.", "r²SCAN single point, 2 runs (72 atoms, 3 k-points): 15 to 17 s each on 4 vCPUs (AMD EPYC).", "r²SCAN DFPT permittivity and Born charges with their ground state (24 atoms, 36 k-points, further k-points of its own for the field's response): 15 s on 16 vCPUs (AMD EPYC).", "phono3py and FourPhonon, phonon Boltzmann transport with three-phonon scattering and randomly sampled four-phonon processes, after a fit of force constants to given forces (24 atoms, 270 three-phonon q-points): 8.4 min on 16 vCPUs (AMD EPYC).", "Together these used 7.0 vCPU-hours."]}}